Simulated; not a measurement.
{"formula": "MgIn6Bi", "space_group": "C2/m", "property": "optical response and colour of a metal", "method": {"name": "r²SCAN", "program": "dft", "known_error": "In our tests on 21 metals, its reflectance near 633 nm missed the measured one by 4 percentage points in the median, but by 19 to 28 in copper, TiN and AuAl₂, and in an earlier test by 38 in VN."}, "notes": ["The spectrum is that of independent particles, without local fields or spin–orbit coupling. The free electrons' damping isn't calculated, but taken as 0.1 eV. The transitions between bands are smeared by 0.1 eV, and their lifetimes, which would smooth peaks and dips, are left out.", "A reflectance is a flat surface's at normal incidence, and the colour is that of its mirror reflection in daylight. They and ε are means over polarisations. The film is free-standing and has that mean ε, and the sunlight is AM1.5G. The sphere is far smaller than the wavelength, and a value for a range is a mean over photon energy.", "The lowest plasmon is taken as the first energy at which ε₁ rises through zero with an ε₂ under 2, or under 5 if that zero is sharp. The strongest peak of energy loss can lie far higher. Over 8 eV ε₁ often grazes zero, so the plasmon can be many eV wide, and another zero could have counted. Its energy hasn't been tested against measurement."], "values": {"unscreened_plasma_energy_of_free_electrons_eV": 4.92, "least_unscreened_plasma_energy_over_polarisations_eV": 3.7, "polarisation_of_plasmon_and_onset": "in the direction in which the crystal conducts best", "lowest_plasmon_eV": 11.12, "interband_onset_eV": null, "reflectance_percent": {"450 nm": 79, "550 nm": 79, "633 nm": 78, "650 nm": 78}, "permittivity_at_633_nm": {"ε1": -25, "ε2": 25}, "interband_ε2": {"0.5 eV": 112, "0.75 eV": 91, "1 eV": 87, "1.25 eV": 58, "1.5 eV": 41, "2 eV": 24, "3 eV": 7.3, "5 eV": 2.3}, "plasmonic_quality_−ε1/ε2_at_633_nm": 0.99, "colour_CIELAB": {"L*": 91, "a*": 0, "b*": 0, "C*": 1}, "sunlight_absorbed_by_an_opaque_piece_percent": 22, "daylight_through_a_10_nm_film_percent": 16, "width_of_hyperbolic_range_eV": 0.0, "absorption_of_a_small_sphere_in_water_um2_per_um3": {"400 to 700 nm": 9.0, "700 to 1350 nm": 2.1}, "mean_interband_ε2_from_800_to_2500_nm": 76}, "structure": {"cell": {"a": 13.552, "b": 4.976, "c": 8.501, "beta": 126.78}, "sites": [["Mg", "2a", 0, 0, 0], ["In", "4i", 0.1157, 0, 0.4276], ["In", "4i", 0.2528, 0, 0.0975], ["In", "4i", 0.3557, 0, 0.8189], ["Bi", "2d", 0, 0.5, 0.5]], "relaxed_in": "r²SCAN", "starting_structure": "a calculated one from the Alexandria database"}, "ground_state": {"method": "r²SCAN", "program": "dft", "energy_above_hull_meV_per_atom": 96, "magnetic_order": "none"}, "notes_on_the_results": {"notes": ["The free electrons' plasma energy is 4.92 eV (6.0 along b, 4.8 at 22° from c and 3.7 at 59° from a). The plasmon is given for light polarised in the direction in which the crystal conducts best. With the transitions between bands, the lowest plasmon lies at 11.12 eV, where that polarisation's ε₁ rises through zero and ε₂, with the free electrons' part, is 0.20.", "For light polarised in the direction in which the crystal conducts best, the ε₂ of the transitions between bands is already over 1 at 0.3 eV, the lowest energy that is looked at, so no onset is given. A clear window, in which it stays under 1 just above the plasmon, is looked for only where the plasmon lies under 5 eV.", "At 633 nm, depending on the polarisation, the reflectance runs from 75 to 83%, a contrast of 8 points.", "The absorption of a small sphere of it in water has no strong, clear peak between 0.5 and 5 eV, but rises to 158 μm² per μm³ by 5 eV. The sphere's plasmon needs ε₁ near −3.5 and a small ε₂.", "From 0.52 eV to 1.00 eV, ε₁ is negative for one polarisation and positive for another. But to count as hyperbolic it has to be larger in size than ε₂ in both, and no such range is 0.05 eV wide. Within that stretch it comes nearest at 0.88 eV, where ε is −62 + 116i along b and 9.9 + 78i at 19° from a.", "The remaining notes are on the crystal's structure and ground state.", "The crystal's relaxation began in space group P-1 with 8 atoms in the primitive cell, and ended within 0.03 Å of the higher symmetry of space group C2/m."]}, "run_times": {"this_property": ["r²SCAN single point with independent-particle optics (8 atoms, 294 k-points, 147-point k-mesh for the optics, 116 bands, k·p interpolation between the k-points): 2.3 min on 16 vCPUs (Intel Xeon)."]}}